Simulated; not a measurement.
{"formula": "C30H22N2", "space_group": "P-1", "property": "electric field gradients and quadrupole couplings", "method": {"name": "r²SCAN+rVV10", "program": "dft", "known_error": "In our tests on 74 crystals, 83 quadrupole couplings of various elements lay typically 10% from the measured ones, and within 25% four times in five, though small ones can be far off."}, "notes": ["The gradients are for atoms at rest. Vzz is the tensor's principal value of largest size. A coupling is the size of eQVzz/h, for the isotope's tabulated quadrupole moment Q (Stone, IAEA, INDC(NDS)-0833, 2021). A site's number counts its element's sites in the structure's order.", "Our tests had no ²H, and no ¹⁴N in a molecule. Where water or a CH₃, NH₃ or NH₄ group turns, a measured coupling is an average, and can be far smaller.", "The remaining notes are on the crystal's structure and ground state.", "In a crystal of molecules, the gap in r²SCAN+rVV10 was typically 35 to 45% narrower than by G₀W₀ in our tests."], "caution": "Some of these results are doubtful; see the notes after them.", "values": {"sites": {"C1": {"Vzz_1e21_V_per_m2": 2.83, "asymmetry": 0.13}, "C2": {"Vzz_1e21_V_per_m2": -2.01, "asymmetry": 0.76}, "C3": {"Vzz_1e21_V_per_m2": -2.9, "asymmetry": 0.12}, "C4": {"Vzz_1e21_V_per_m2": 2.74, "asymmetry": 0.17}, "C5": {"Vzz_1e21_V_per_m2": 2.99, "asymmetry": 0.13}, "C6": {"Vzz_1e21_V_per_m2": 3.03, "asymmetry": 0.1}, "C7": {"Vzz_1e21_V_per_m2": 2.91, "asymmetry": 0.16}, "C8": {"Vzz_1e21_V_per_m2": 2.81, "asymmetry": 0.1}, "C9": {"Vzz_1e21_V_per_m2": 2.6, "asymmetry": 0.21}, "C10": {"Vzz_1e21_V_per_m2": -0.79, "asymmetry": 0.97}, "C11": {"Vzz_1e21_V_per_m2": 2.14, "asymmetry": 0.93}, "C12": {"Vzz_1e21_V_per_m2": 2.74, "asymmetry": 0.2}, "C13": {"Vzz_1e21_V_per_m2": 2.58, "asymmetry": 0.17}, "C14": {"Vzz_1e21_V_per_m2": 2.78, "asymmetry": 0.29}, "C15": {"Vzz_1e21_V_per_m2": 2.49, "asymmetry": 0.48}, "H1": {"Vzz_1e21_V_per_m2": 2.86, "asymmetry": 0.06, "isotope": "2H", "quadrupole_coupling_size_MHz": 0.198, "highest_NQR_line_MHz": 0.151}, "H2": {"Vzz_1e21_V_per_m2": 2.92, "asymmetry": 0.07, "isotope": "2H", "quadrupole_coupling_size_MHz": 0.202, "highest_NQR_line_MHz": 0.155}, "H3": {"Vzz_1e21_V_per_m2": 2.88, "asymmetry": 0.06, "isotope": "2H", "quadrupole_coupling_size_MHz": 0.199, "highest_NQR_line_MHz": 0.152}, "H4": {"Vzz_1e21_V_per_m2": 2.84, "asymmetry": 0.06, "isotope": "2H", "quadrupole_coupling_size_MHz": 0.196, "highest_NQR_line_MHz": 0.15}, "H5": {"Vzz_1e21_V_per_m2": 2.9, "asymmetry": 0.08, "isotope": "2H", "quadrupole_coupling_size_MHz": 0.2, "highest_NQR_line_MHz": 0.154}, "H6": {"Vzz_1e21_V_per_m2": 2.88, "asymmetry": 0.06, "isotope": "2H", "quadrupole_coupling_size_MHz": 0.199, "highest_NQR_line_MHz": 0.152}, "H7": {"Vzz_1e21_V_per_m2": 2.93, "asymmetry": 0.05, "isotope": "2H", "quadrupole_coupling_size_MHz": 0.202, "highest_NQR_line_MHz": 0.154}, "H8": {"Vzz_1e21_V_per_m2": 2.89, "asymmetry": 0.06, "isotope": "2H", "quadrupole_coupling_size_MHz": 0.2, "highest_NQR_line_MHz": 0.153}, "H9": {"Vzz_1e21_V_per_m2": 3.02, "asymmetry": 0.08, "isotope": "2H", "quadrupole_coupling_size_MHz": 0.209, "highest_NQR_line_MHz": 0.161}, "H10": {"Vzz_1e21_V_per_m2": 2.89, "asymmetry": 0.06, "isotope": "2H", "quadrupole_coupling_size_MHz": 0.2, "highest_NQR_line_MHz": 0.153}, "H11": {"Vzz_1e21_V_per_m2": 2.92, "asymmetry": 0.06, "isotope": "2H", "quadrupole_coupling_size_MHz": 0.202, "highest_NQR_line_MHz": 0.154}, "N": {"Vzz_1e21_V_per_m2": -8.27, "asymmetry": 0.04, "Vzz_axis": "at 89° to its shortest bond (to C)", "isotope": "14N", "quadrupole_coupling_size_MHz": 4.09, "highest_NQR_line_MHz": 3.11}}}, "structure": {"cell": {"a": 5.947, "b": 7.132, "c": 11.895, "alpha": 96.2, "beta": 95.4, "gamma": 97.66}, "sites": [["C", "2i", 0.0318, 0.25, 0.4712], ["C", "2i", 0.0506, 0.0459, 0.0527], ["C", "2i", 0.0511, 0.9252, 0.7517], ["C", "2i", 0.1556, 0.0673, 0.3121], ["C", "2i", 0.1963, 0.1553, 0.4236], ["C", "2i", 0.1668, 0.6054, 0.1392], ["C", "2i", 0.1749, 0.7445, 0.5928], ["C", "2i", 0.2196, 0.5605, 0.2487], ["C", "2i", 0.2173, 0.8314, 0.7044], ["C", "2i", 0.2533, 0.162, 0.0381], ["C", "2i", 0.274, 0.1373, 0.9219], ["C", "2i", 0.3325, 0.703, 0.084], ["C", "2i", 0.392, 0.29, 0.7531], ["C", "2i", 0.4416, 0.6114, 0.3015], ["C", "2i", 0.4445, 0.2398, 0.8625], ["H", "2i", -0.0053, 0.5659, 0.0968], ["H", "2i", 0.0618, 0.3184, 0.5581], ["H", "2i", 0.0904, 0.4834, 0.2915], ["H", "2i", 0.28, -0.0108, 0.2745], ["H", "2i", 0.2191, 0.2532, 0.712], ["H", "2i", 0.3548, 0.1454, 0.4743], ["H", "2i", 0.3026, 0.6698, 0.5559], ["H", "2i", 0.289, 0.7405, -0.0005], ["H", "2i", 0.3659, 0.262, 0.0998], ["H", "2i", 0.376, 0.8249, 0.7557], ["H", "2i", 0.4861, 0.5723, 0.3855], ["N", "2i", 0.0869, 0.0094, 0.8664]], "relaxed_in": "r²SCAN+rVV10", "starting_structure": "a measured one from the Crystallography Open Database"}, "ground_state": {"method": "r²SCAN+rVV10", "program": "dft", "energy_above_hull_meV_per_atom": 187, "magnetic_order": "none"}, "notes_on_the_results": {"notes": ["By Löwdin's projections, N's p orbital along the axis of Vzz holds 1.56 electrons, and the two across it 1.18 each on average. These counts move charge from anions to cations, so they compare only between sites with like neighbours, and to about 0.03 electron. In our tests such counts followed large changes of a gradient, but not always those of about 10%.", "Where the asymmetry is near 1, Vzz's sign and axis say little.", "The remaining notes are on the crystal's structure and ground state.", "Its volume ends 8% smaller than in the measured structure from which it began. The calculation leaves out thermal and zero-point expansion."]}, "run_times": {"this_property": ["r²SCAN+rVV10 single point with electric field gradients (54 atoms, 100 k-points): 28 s on 16 vCPUs (AMD EPYC).", "r²SCAN+rVV10 single point (54 atoms, 100 k-points): 30 s on 16 vCPUs (AMD EPYC).", "Together these used 15 vCPU-minutes."]}}